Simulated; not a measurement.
{"formula": "Ca2MgIn2", "space_group": "C2/m", "property": "electric field gradients and quadrupole couplings", "method": {"name": "r²SCAN", "program": "dft", "known_error": "In our tests on 74 crystals, 83 quadrupole couplings of various elements lay typically 10% from the measured ones, and within 25% four times in five, though small ones can be far off."}, "notes": ["The gradients are for atoms at rest. Vzz is the tensor's principal value of largest size. A coupling is the size of eQVzz/h, for the isotope's tabulated quadrupole moment Q (Stone, IAEA, INDC(NDS)-0833, 2021). A site's number counts its element's sites in the structure's order.", "Spin–orbit coupling is left out, which can move the gradients at and beside In. In our tests it moved some heavy elements' by next to nothing, and Bi's in Bi₂Se₃ by over half."], "caution": "Some of these results are doubtful; see the notes after them.", "values": {"sites": {"Ca1": {"Vzz_1e21_V_per_m2": 1.62, "asymmetry": 0.28, "isotope": "43Ca", "quadrupole_coupling_size_MHz": 1.6, "highest_NQR_line_MHz": 0.34}, "Ca2": {"Vzz_1e21_V_per_m2": -1.32, "asymmetry": 0.51, "isotope": "43Ca", "quadrupole_coupling_size_MHz": 1.3, "highest_NQR_line_MHz": 0.271}, "Mg": {"Vzz_1e21_V_per_m2": 0.92, "asymmetry": 0.6, "isotope": "25Mg", "quadrupole_coupling_size_MHz": 4.45, "highest_NQR_line_MHz": 1.26}, "In1": {"Vzz_1e21_V_per_m2": 8.93, "asymmetry": 0.83, "Vzz_axis": "towards a neighbouring Mg", "isotope": "115In", "quadrupole_coupling_size_MHz": 167, "highest_NQR_line_MHz": 26.1}, "In2": {"Vzz_1e21_V_per_m2": 6.8, "asymmetry": 0.18, "Vzz_axis": "at 24° to its shortest bond (to In)", "isotope": "115In", "quadrupole_coupling_size_MHz": 127, "highest_NQR_line_MHz": 21.1}}}, "structure": {"cell": {"a": 11.908, "b": 4.854, "c": 11.259, "beta": 116.48}, "sites": [["Ca", "4i", 0.0056, 0, 0.3301], ["Ca", "4i", 0.1785, 0, 0.0975], ["Mg", "4i", 0.2789, 0, 0.6358], ["In", "4i", 0.3652, 0, 0.4184], ["In", "4i", 0.4785, 0, 0.1197]], "relaxed_in": "r²SCAN", "starting_structure": "a calculated one from the Alexandria database"}, "ground_state": {"method": "r²SCAN", "program": "dft", "energy_above_hull_meV_per_atom": 39, "magnetic_order": "none"}, "notes_on_the_results": {"notes": ["By Löwdin's projections, In1's p orbital along the axis of Vzz holds 0.94 electrons, and the two across it 1.04 each on average; In2's p orbital along the axis of Vzz holds 0.80 electrons, and the two across it 1.02 each on average. These counts move charge from anions to cations, so they compare only between sites with like neighbours, and to about 0.03 electron. In our tests such counts followed large changes of a gradient, but not always those of about 10%.", "At Ca1, Ca2 and Mg, a coarser mesh of k-points may change the gradient by up to a quarter, or by 0.04 × 10²¹ V/m² where it is small.", "Where the asymmetry is near 1, Vzz's sign and axis say little."]}, "run_times": {"this_property": ["r²SCAN single point with electric field gradients, 2 runs (10 atoms): 22 s (800 k-points) and 35 s (1,512 k-points) on 16 vCPUs (AMD EPYC).", "r²SCAN single point (10 atoms, 320 k-points): 21 s on 16 vCPUs (AMD EPYC).", "Together these used 21 vCPU-minutes."]}}